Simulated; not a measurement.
{"formula": "Mg2AgAu", "space_group": "P4/mmm", "property": "relaxed structure and formation energy", "method": {"name": "r²SCAN", "program": "dft", "known_error": "On alloys and other crystals with few anions or none in our tests, it missed measured formation enthalpies by 0.05 eV per atom and volumes by 1.5% on average. Its competing phases and elements may have used any of our builds. Put on one zero, their energies agreed within 0.13 meV per atom in nine of ten, but about one magnetic run in fifty ended in another state."}, "notes": ["A learned potential took the relaxation's first steps, and DFT finished it. No distortion of lower symmetry was looked for, except any that an order of spins or orbitals brings, so the crystal may be unstable against one.", "The values with spin–orbit coupling rest on a further run, with no atom moved. All the others leave it out.", "The hull is built from a list of measured and predicted phases of these elements, in the same method. Most of those were relaxed by a learned potential and then loosely by DFT, which in a few left the potential's cell as it was.", "In our tests the cohesive energies of 22 transition metals missed by 0.4 eV per atom on average, and a compound carries its elements' errors in proportion.", "The states at the Fermi level are averaged over about 0.1 eV.", "The formation energy is relative to hcp Mg, fcc Ag and fcc Au."], "structure": {"cell": {"a": 3.312, "c": 6.477}, "sites": [["Mg", "2g", 0, 0, 0.2571], ["Ag", "1c", 0.5, 0.5, 0], ["Au", "1d", 0.5, 0.5, 0.5]], "relaxed_in": "r²SCAN", "before_relaxation": {"source": "a calculated one from the Open Quantum Materials Database", "space_group": "P4/mmm", "cell": {"a": 3.317, "c": 6.568}, "sites": [["Mg", "2g", 0, 0, 0.2564], ["Ag", "1c", 0.5, 0.5, 0], ["Au", "1d", 0.5, 0.5, 0.5]]}}, "values": {"formation_energy_eV_per_atom": -0.415, "energy_above_hull_meV_per_atom": 17, "cohesive_energy_eV_per_atom": 2.84, "band_gap_eV": 0.0, "states_at_fermi_level_per_eV_per_atom": 0.28, "unenhanced_sommerfeld_coefficient_mJ_per_K2_per_mol_of_atoms": 0.65, "density_g_per_cm3": 8.26, "volume_Å3_per_atom": 17.76, "magnetic_order": "none", "formation_energy_with_spin_orbit_eV_per_atom": -0.421, "band_gap_with_spin_orbit_eV": 0.0, "states_at_fermi_level_with_spin_orbit_per_eV_per_atom": 0.28, "dimensions_of_bonding": 3, "is_polar": false, "nearest_neighbours_Å": {"Mg–Au": 2.82, "Mg–Ag": 2.87}, "neighbours": {"Mg": "4 Au at 2.82 Å, 4 Ag at 2.87 Å and 6 Mg (1 at 3.15, 4 at 3.31 and 1 at 3.33 Å)", "Ag": "8 Mg at 2.87 Å, 2 Au at 3.24 Å and 4 Ag at 3.31 Å", "Au": "8 Mg at 2.82 Å, 2 Ag at 3.24 Å and 4 Au at 3.31 Å"}, "lowest_mixture_of_other_formulas": [{"formula": "Mg3AgAu2", "space_group": "P-3m1", "share_of_atoms": 0.5, "formation_energy_eV_per_atom": -0.493, "structure_is_from": "Alexandria"}, {"formula": "Mg3Ag2Au", "space_group": "P-3m1", "share_of_atoms": 0.5, "formation_energy_eV_per_atom": -0.359, "structure_is_from": "Alexandria"}], "energy_above_that_mixture_meV_per_atom": 11}, "notes_on_the_results": {"notes": ["The crystal lies 17 meV per atom above another structure of this formula, one from the Materials Project in space group Fm-3m. That structure has a formation energy of −0.433 eV per atom and 17.7 Å³ per atom, and is listed with 4 atoms in its primitive cell. On its own mesh of k-points, that structure's gap is zero in r²SCAN.", "No lower state came from starting with parallel spins."]}, "run_times": {"relaxation_and_ground_state": ["The learned potential PET-MAD, first guess at the structure, which DFT may not use (4 atoms): 11 s on 4 vCPUs (AMD EPYC).", "r²SCAN single point, 4 runs (4 atoms): from 7 s (128 k-points, spin-polarised) to 13 s (432 k-points, spin-polarised, light settings) on 4 vCPUs (Intel Xeon), summing to 37 s.", "r²SCAN relaxation (4 atoms, 512 k-points, 5 steps): 14 s on 4 vCPUs (Intel Xeon).", "r²SCAN relaxation (4 atoms, 2,744 k-points, 5 steps): 9 s on 16 vCPUs (Intel Xeon).", "r²SCAN single point with band energies (4 atoms, 576 k-points, bands at 269 k-points): 17 s on 4 vCPUs (Intel Xeon).", "r²SCAN single point with density of states (4 atoms, 2,000 k-points): 23 s on 4 vCPUs (Intel Xeon).", "r²SCAN+SOC single point with density of states (4 atoms, 2,000 k-points): 29 s on 16 vCPUs (Intel Xeon).", "Together these used 17 vCPU-minutes."]}}